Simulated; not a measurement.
{"formula": "La3SnO2", "space_group": "I4/mmm", "property": "phonon-limited electrical resistivity", "method": {"name": "An attempt at harmonic phonons and their coupling to the electrons by linear response in PBEsol, with spin–orbit coupling", "program": "dft", "known_error": "In our tests on 16 heavy metals it gave 0.6 to 1.3 times the measured resistivities, and typically 0.85 times."}, "notes": ["The second relaxation has no spin–orbit coupling.", "It's in PBEsol since we don't run r²SCAN's linear response with spin–orbit coupling."], "values": {"resistivity_300K_microohm_cm": null}, "structure": {"cell": {"a": 4.827, "c": 12.23}, "sites": [["La", "2a", 0, 0, 0], ["La", "4d", 0, 0.5, 0.25], ["Sn", "2b", 0, 0, 0.5], ["O", "4e", 0, 0, 0.1968]], "relaxed_in": "r²SCAN", "starting_structure": "a calculated one from the Alexandria database"}, "ground_state": {"method": "r²SCAN", "program": "dft", "energy_above_hull_meV_per_atom": 16, "magnetic_order": "none"}, "notes_on_the_results": {"notes": ["No value is given. In PBEsol it has an imaginary harmonic phonon, of 2.3i meV at q = (0.25, 0.25, 0) in the reciprocal axes of the cell that is given. The crystal may distort, or be held by its atoms' own motion, or the functional may be wrong. A mode this small can also come from too few k-points. In that phonon, La has 68% of the atoms' mean square displacement, O 21% and Sn 11%. That displacement is 71% in the plane of a and b and 29% along c. Of the mean square motion between La and its nearest neighbours (O), 3% is along the bonds and the rest across them. The interpolated phonons have a larger imaginary one, of 3.5i meV, which may be a real instability or the interpolation's fault. There were 3 runs, in which the phonons' mesh, the k-points and the Fermi surface's mesh stood for supercells of the following widths. At 12, 35 and 94 Å, some phonons came out imaginary between the calculated wavevectors. At 14, 41 and 135 Å, the same happened. At 18, 36 and 109 Å, a calculated phonon was imaginary, at 2.3i meV. For the linear response, the crystal was first relaxed again in PBEsol, where its volume is 3.5% smaller."]}, "run_times": {"this_property": ["PBEsol single point, 2 runs (6 atoms): 2 s (75 k-points) and 5 s (800 k-points) on 4 vCPUs (AMD EPYC).", "PBEsol relaxation (6 atoms, 256 k-points, 5 steps): 11 s on 4 vCPUs (Intel Xeon).", "PBEsol+SOC DFPT electron–phonon coupling with its ground state, Boltzmann resistivity and Eliashberg equations, completed despite an imaginary phonon, 3 runs (6 atoms): from 41 min (243 k-points, 9-point q-mesh, 4,608-point fine k- and q-mesh) to 99 min (432 k-points, 16-point q-mesh, 16,000-point fine k- and q-mesh) on 60 vCPUs (AMD EPYC), summing to 3.4 h.", "Together these used 203 vCPU-hours."]}}